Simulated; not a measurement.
{"formula": "Li5AmO5", "space_group": "C2/m", "property": "refractive index and optical absorption", "method": {"name": "r²SCAN by independent particles, moved to HSE06's gap, without excitons, local fields, phonons or spin–orbit coupling", "program": "dft", "known_error": "We have no test on magnets, and in our tests on 54 other crystals with direct gaps over 1.2 eV, it missed the refractive index measured below the gap by 3% on average."}, "notes": ["Spin–orbit coupling, which is left out, splits a partly filled f shell, and may change the gap and this spectrum markedly.", "The onsets share the error of HSE06's gap. We have no test on such magnets, and in our tests on four magnetic dioxides of actinides HSE06 missed the measured gap by 0.3 eV on average.", "The remaining notes are on the crystal's structure and ground state.", "Nearly all the compounds of Am from which the hull is built are copies of like elements' compounds, so a missing competing phase is likelier than usual.", "A partly filled 5f shell has several states in r²SCAN, and a calculation can end in one that is up to 0.1 eV per atom above the lowest, with another gap and another ranking of the magnetic orders. In our tests against measurement, r²SCAN bound trivalent americium too weakly, by about 0.8 eV for each Am atom, and tetravalent by 0.4. So it can make americium divalent where it really isn't.", "r²SCAN puts the filled 5f levels of americium too high and the empty ones too low, so the real gap may be much wider than r²SCAN's, as it was by 1.5 to 2 eV in our tests of three dioxides.", "r²SCAN can choose the wrong magnetic order, or give one to a crystal that really has none."], "caution": "Some of these results are doubtful; see the notes after them.", "structure": {"cell": {"a": 9.91, "b": 4.271, "c": 5.983, "beta": 110.55}, "sites": [["Li", "2a", 0, 0, 0], ["Li", "4i", 0.2871, 0, 0.1593], ["Li", "4i", 0.3119, 0, 0.6385], ["Am", "2c", 0, 0, 0.5], ["O", "2d", 0, 0.5, 0.5], ["O", "4i", 0.1491, 0, 0.3193], ["O", "4i", 0.1689, 0, 0.8247]], "relaxed_in": "r²SCAN", "starting_structure": "a guess, made by putting other elements into another crystal's structure, with its cell estimated from like compounds, by learned potentials and a fit to DFT's volumes"}, "values": {"refractive_index_at_long_wavelengths": 1.9, "electronic_permittivity": 3.62, "refractive_index_at_589_nm": 1.95, "refractive_index_at_589_nm_by_polarisation": {"at 22° from b": 1.93, "at 37° from a": 1.94, "at 50° from c": 1.99}, "birefringence_at_long_wavelengths": 0.049, "birefringence_at_589_nm": 0.054, "abbe_number": 24, "onset_of_direct_absorption_at_1_per_μm_eV": 3.53, "onset_above_band_gap_eV": 0.4, "onset_of_direct_absorption_at_10_per_μm_eV": 4.68, "direct_absorption_at_589_nm_per_μm": 0, "efficiency_of_an_ideal_solar_cell_0.5_μm_thick_by_direct_absorption_percent": 1.4}, "ground_state": {"method": "r²SCAN", "program": "dft", "energy_above_hull_meV_per_atom": 11, "magnetic_order": "antiferromagnetic"}, "notes_on_the_results": {"notes": ["Every transition is moved up by 1.82 eV, which makes the least direct gap 3.24 eV, as in HSE06. The band gap in HSE06 is 3.13 eV, and without phonons nothing is absorbed between the two.", "The transition across r²SCAN's least direct gap is forbidden or nearly so: its Kane energy 2|p|²/m is under 0.01 eV. The first transition at that point whose mean Kane energy is 1 eV or more lies 2.87 eV higher.", "Some polarisation reaches 1 per μm at 3.32 eV, and each has done so by 3.66 eV. But they don't all reach it at once until 4.58 eV.", "Up to 10 eV, the mean ε₂, smoothed by 0.1 eV, has peaks of 0.44 at 3.9 eV, 2.1 at 5.0 eV, 4.8 at 6.7 eV and 3.6 at 9.1 eV.", "Sunlight (AM1.5G) offers 1.3 mA/cm² above the band gap of 3.13 eV, of which a film 500 nm thick on a mirror, with no reflection at its front, absorbs 0.6 by direct transitions. With only the radiative loss of a perfect absorber with that gap, a film's efficiency would be 1.4%. That is as uncertain as the absorption near the edge.", "The shift exceeds the gap that it corrects, so the strength of the absorption near the edge is uncertain. Where that absorption is strong, the index is uncertain too, even at long wavelengths. In a magnet one shift for all transitions is crude, and those within an ion's own shell, which colour many such crystals, are missing. With Am, spin–orbit coupling could lower the edge by anything from almost nothing to about 1.2 eV, and no value from this spectrum is corrected for that. If p, d or f levels of Am form a band edge, spin–orbit coupling mixes them, which can brighten a weak or forbidden transition, though not one that parity forbids, and can shrink the spread between polarisations. r²SCAN misplaces the f levels of Am, so the transitions from or to them are unreliable.", "The remaining notes are on the crystal's structure and ground state.", "The ground state's moments on americium are the spins alone, without the orbital moments that spin–orbit coupling brings. The real moments on americium, and their order, may be quite different, or they may vanish."]}, "run_times": {"this_property": ["HSE06 single point with band energies, 2 runs (22 atoms, 32 k-points, bands at 6 k-points, spin-polarised): 3.3 to 4.5 min each on 16 vCPUs (AMD EPYC).", "PBEsol+U single point, 2 runs (22 atoms, 12 k-points, spin-polarised): 8 to 19 s each on 4 vCPUs (Intel Xeon).", "PBEsol+U search for the lowest filling of the orbitals (22 atoms, 12 k-points, spin-polarised, light settings): 11 s on 4 vCPUs (Intel Xeon).", "r²SCAN single point with independent-particle optics, 2 runs (22 atoms, 168 k-points, spin-polarised): 58 s (1 k-point for the optics, 52 empty bands) and 7.7 min (81 empty bands, k·p interpolation between the k-points) on 16 vCPUs.", "Together these used 4.4 vCPU-hours."]}}